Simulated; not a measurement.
{"material": "amorphous Ti₅₅N₂₅Si₂₀", "nominal_atomic_percent": {"N": 25, "Si": 20, "Ti": 55}, "how_its_cells_were_made": "The learned potential PET-MAD-S 1.6 cooled 6 melts of about 100 atoms (starting temperature 2700 to 3100 K) at 60 to 200 K/ps, with its pressure corrected to DFT's, to 45% of their starting temperature, and then to 300 K in a few ps. VASP, in r²SCAN at one k-point, without spin, then relaxed each glass's atoms and volume at 0 K. Springs keep nitrogen atoms from pairing while a cell is hot, so a real melt might lose that nitrogen as gas. So fast a quench leaves more disorder than a real glass has, and the composition may really crystallise or unmix. A quench can leave far fewer Si–N bonds than a sputtered film has.", "cells": 6, "density": {"method": "The volume that VASP's r²SCAN gave after the learned potential's quench.", "known_error": "Against 31 measured amorphous metals it was 3% high on average, and its root-mean-square error in a change was 9%.", "g_per_cm3": 4.48}, "resistivity": {"method": "Calculated by the Kubo–Greenwood formula, in r²SCAN without spin, by our plane-wave PAW DFT code, at 500 eV on a shifted 3×3×3 mesh. The formula's delta function is broadened to a half-width of 0.1 eV at 1/e of its height. The cells' conductivities are averaged over the axes and then over the cells. The structure is VASP's relaxed one, with no thermal motion, so the temperature enters only by the Fermi function. Spin–orbit coupling, localisation beyond the cell, and a real sample's impurities, voids and surfaces are left out.", "known_error": "It narrowly missed our bar on 93 measured amorphous metals with under 40% of Mn, Fe and Co. It was about 10% low on average, and the root-mean-square error of the logarithm was 26% (32% among films), against 53% for one constant. By a split made afterwards, the 71 that are based on transition metals give 21% against 28%, with 83% of clearly different pairs in the right order, where our bar is 85%. All ten that measure over 300 µΩ cm came out at 0.4 to 0.7 of that. Only one of the 93 held nitrogen, and none was a boride or phosphide of an early transition metal.", "numerical_tests": "In tests on other cells, a 4×4×4 mesh moved seven resistivities by −2 to +7%. In PBEsol, 200 atoms moved three glasses' by about 1%, and raised a better conductor's by 19%. Our own sum on VASP's matrix elements agreed within 3% in three cells, in r²SCAN and PBEsol.", "cautions": ["Some of these results are doubtful; see the notes after them."], "at_300_k_microohm_cm": 227.0, "its_standard_error_over_the_cells": 5.0, "by_cell_microohm_cm": {"1": 237.0, "2": 223.0, "3": 209.0, "4": 225.0, "5": 244.0, "6": 227.0}, "at_other_broadenings_microohm_cm": {"0.05 eV": 243.0, "0.2 eV": 220.0, "0.4 eV": 209.0}, "notes_on_the_results": {"cautions": ["In cells 3 and 5, the program found no broadening at which the conductivity is level at 300 K.", "The ten checked alloys that were calculated at over 200 µΩ cm came out at 0.5 to 1.4 of their measured values, and mostly too low."]}}, "thermal_conductivity": {"method": "The electrons' part is from the same Kubo–Greenwood sums, in r²SCAN without spin, by our plane-wave PAW DFT code. The vibrations' part is by the harmonic theory of Allen and Feldman, in r²SCAN without spin, by our plane-wave PAW DFT code. That relaxed the atoms of cells 1 and 2 again, and found the force constants by perturbation theory, at 500 eV and Γ with the levels smeared by 0.2 eV. They were interpolated to 4×4×4 wavevectors, and the theory's delta function was given a standard deviation of 0.93 to 0.96 meV. The structure is frozen at every temperature. Anharmonicity and the long free paths of sound waves are left out.", "known_error": "It failed our check on 17 totals from laboratories, with a root-mean-square error of the logarithm of 44%, against 42% for a guess from one resistivity for all. Without one paper's three Fe–Sn films, whose values are indirect, those are 27 and 39%. By a split made afterwards, the seven non-magnetic ones, all bulk glasses of Zr or Pd, give 9 and 15%, but are too few to judge by. The electrons' part has the resistivity's error. In five non-magnetic glasses the vibrations' part was 0.4 to 0.8 of what the measured total leaves after the Wiedemann–Franz law. Only room temperature was compared.", "total_at_300_k_w_per_m_k": 4.01, "electrons_part_at_300_k_w_per_m_k": 3.21, "their_lorenz_number_v2_per_k2": 2.43e-08, "vibrations_part_at_300_k_w_per_m_k": 0.8, "total_by_temperature_w_per_m_k": {"100 K": 1.56, "150 K": 2.25, "200 K": 2.87, "250 K": 3.44, "300 K": 4.01, "400 K": 5.13, "500 K": 6.26, "600 K": 7.4}}, "thermopower": {"method": "The same Kubo–Greenwood sums, in r²SCAN without spin, by our plane-wave PAW DFT code.", "known_error": "It isn't converged in the mesh or the broadening, and halving or doubling that flipped its sign in about a third of 270 alloys. In three papers' nine glasses, eight of them based on Ca or Ga, its sign was right, and its root-mean-square error was 4 µV/K, against 6 for guessing zero. It didn't follow their changes with composition.", "at_300_k_microvolt_per_k": -2.6, "its_standard_error_over_the_cells": 2.0, "at_other_broadenings_microvolt_per_k": {"0.05 eV": -3.6, "0.2 eV": -2.3}}, "density_of_states": {"method": "Our sums over the same levels, in r²SCAN without spin, by our plane-wave PAW DFT code, each broadened by exp(−x²/s²) with s = 0.15 eV, and counting both spins.", "known_error": "It wasn't checked against measurements. A measured Sommerfeld coefficient is larger than the bare one, by the electrons' coupling to vibrations and spins.", "at_the_fermi_level_per_ev_and_atom": 0.53, "bare_sommerfeld_coefficient_mj_per_k2_and_mole_of_atoms": 1.3, "by_depth_below_the_fermi_level_per_ev_and_atom": {"0.5 eV": 0.61, "1 eV": 0.65, "1.5 eV": 0.46, "2 eV": 0.33, "2.5 eV": 0.4, "3 eV": 0.34, "3.5 eV": 0.4, "4 eV": 0.45, "4.5 eV": 0.61, "5 eV": 0.71, "5.5 eV": 0.6, "6 eV": 0.48, "6.5 eV": 0.36, "7 eV": 0.13, "7.5 eV": 0.12, "8 eV": 0.07}}, "thermodynamics": {"method": "Our harmonic sums over the modes of cells 1 and 2, in r²SCAN without spin, by our plane-wave PAW DFT code, at constant volume and with no part for electrons or spins.", "known_error": "They weren't checked against measurements. They leave out anharmonicity, expansion, the glass transition and the configurational entropy.", "heat_capacity_j_per_g_k": {"100 K": 0.233, "150 K": 0.37, "200 K": 0.465, "250 K": 0.528, "300 K": 0.571, "400 K": 0.621, "500 K": 0.648, "600 K": 0.664}, "vibrational_entropy_at_300_k_j_per_k_and_mole_of_atoms": 20.5, "zero_point_energy_mev_per_atom": 59.0}, "notes_on_the_results": {"remarks": ["1 of the 6 melts showed Bragg peaks at first, and ended amorphous only when cooled again, faster."]}, "run_times": ["r²SCAN ground state and Kubo–Greenwood sums in our DFT code, 6 runs (98 to 102 atoms): 131 to 155 s each on 16 vCPUs (AMD EPYC).", "r²SCAN relaxation, perturbation theory and Allen–Feldman sums in our DFT code, 2 runs (98 to 102 atoms): 457 to 483 s each on 16 vCPUs (AMD EPYC)."]}